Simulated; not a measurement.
{"formula": "Ba4TiN4", "space_group": "P-1", "property": "doping limits", "method": {"name": "r²SCAN supercells of the charged native defects, at one k-point, corrected for their size, and set against HSE06's band edges", "program": "VASP 6.6.1, with our DFT code for the band edges and the permittivity, and pydefect 0.10.1 for the correction", "known_error": "Where two crystals' limits differed by 0.75 eV or more, the one with the lower value had reached the higher measured carrier density in 26 of 26 p-type pairs, mostly against three oxides, and 36 of 47 n-type ones, and in wide gaps the limits can be too hopeful by 0.7 eV or more."}, "notes": ["The limits are from vacancies of Ba, Ti and N; interstitial Ba, Ti and N; the antisites N on Ba, N on Ti, Ba on N, Ti on N and Ti on Ba. Of the sites of Ba and N, only three each were calculated. Net charges are in brackets, with any spin. With its electrons paired, each is taken at its usual charges, or, if it has none, at growing charges of both signs, up to one that is too great for it, and beyond 4 only as far as its ions' full charges lead. Unpaired electrons are tried where one of those states has a level for them. A listed state needn't be the defect's stable one anywhere in the gap, and at a high charge may include carriers that the host traps beside it. The supercell has 54 atoms, and its images lie 10.7 Å apart. There, at one mean-value k-point, away from Γ, VASP relaxed 184 defect structures with PBEsol, and then, with r²SCAN, each defect's best at each charge that it held. A relaxation stops, often at its first step in the second functional, once it is predicted to gain under 4 meV more in the first or 8 meV in the second, and that gain is counted. One that runs out of steps may have up to 50 meV left. The size correction (after Kumagai and Oba) uses a static permittivity of 21 to 31 by axis.", "A limit is the Fermi level at which the first of these native defects costs nothing, and says nothing of whether a dopant dissolves or is shallow.", "The remaining notes are on the crystal's structure and ground state.", "The gap in r²SCAN is typically 20 to 30% too narrow, by our tests."], "caution": "Some of these results are doubtful; see the notes after them.", "structure": {"cell": {"a": 6.716, "b": 6.79, "c": 9.646, "alpha": 72.2, "beta": 79.42, "gamma": 66}, "sites": [["Ba", "2i", 0.2114, 0.005, 0.0617], ["Ba", "2i", 0.2471, 0.7304, 0.4604], ["Ba", "2i", 0.2697, 0.0766, 0.6542], ["Ba", "2i", 0.2914, 0.5245, 0.8797], ["Ti", "2i", 0.2312, 0.3381, 0.2562], ["N", "2i", 0.035, 0.1746, 0.3177], ["N", "2i", 0.0755, 0.6388, 0.1373], ["N", "2i", 0.4004, 0.3141, 0.4113], ["N", "2i", 0.4591, 0.1807, 0.1267]], "relaxed_in": "r²SCAN", "starting_structure": "a calculated one from the Materials Project"}, "values": {"host_band_gap_eV": 1.67, "p_type_limit_above_valence_band_eV": 0.38, "n_type_limit_below_conduction_band_eV": null, "growth_for_these_limits": "the only one that competing phases leave"}, "ground_state": {"method": "r²SCAN", "program": "our DFT code", "energy_above_hull_meV_per_atom": 44, "magnetic_order": "none"}, "notes_on_the_results": {"notes": ["Aligned by the mean electrostatic potential, HSE06's valence-band top lies 0.43 eV below r²SCAN's, and its conduction-band bottom 0.16 eV above r²SCAN's, whose gap is 1.09 eV with the supercell's settings. The chemical potentials are bounded by the crystal's competing phases, calculated in our DFT code with r²SCAN at 0 K, and by N₂ at 1000 K and 1 bar, with free energies from CODATA and the NIST-JANAF tables. Any lower form of its own formula is ignored. These energies put the crystal 44 meV per atom above its competing phases of other formulas, so it is taken as level with them, which narrows the chemical potentials' range or fixes them.", "p-type limit: 0.38 eV, counted from the valence-band top into the gap. With the Fermi level there, Ti on Ba (2+) costs nothing. This is with chemical potentials, counted from the elements at 0 K, of −0.55 eV for Ba, −4.39 eV for Ti and −0.74 eV for N, in equilibrium with solid Ba₁₂N₇ from our own calculations, solid BaN₂ from the Materials Project and solid Ba₅Ti₂N₆ from the Materials Project. By these energies the crystal can't form from N₂ at 1000 K and 1 bar (−1.03 eV for N). The limit depends on how stable solid Ba₁₂N₇ really is, for which only a predicted structure was used.", "In that growth, with the Fermi level at the valence-band top, the formation energies, in the order in which the donors would pin it, are −0.77 eV for Ti on Ba (2+), −0.24 eV for the N vacancy (2+, spin 1/2), 0.10 eV for the N vacancy (3+), 0.17 eV for interstitial N (+, spin 1), 1.71 eV for Ba on N (5+), 1.40 eV for Ba on N (4+, spin 1/2), 0.46 eV for the N vacancy (+), 1.98 eV for Ba on N (3+), 3.40 eV for Ti on N (5+), 1.46 eV for interstitial Ba (2+), 3.71 eV for Ti on N (4+, spin 1/2), 4.46 eV for N on Ti (3+, spin 1), 4.64 eV for Ti on N (3+, spin 1), 3.22 eV for Ba on N (2+, spin 1/2), 2.14 eV for N on Ba (+), 4.54 eV for N on Ti (2+, spin 1/2), 2.45 eV for interstitial Ba (+, spin 1/2), 2.49 eV for N on Ti (+), 5.85 eV for Ti on N (2+, spin 3/2), 4.89 eV for Ba on N (+) and 7.67 eV for Ti on N (+). Where a defect costs more at a greater charge, by these energies it never takes that charge with the Fermi level in the gap. For interstitial Ti (4+), interstitial Ti (3+), a lower form of Ti on N (5+) and Ti on N (7+) there is only a rough estimate from PBEsol, by which each would pin the Fermi level later. Ti on Ba (2+) has 4 N at 1.94 to 1.98 Å, where Ba had 4 N at 2.64 to 2.78 Å, and lies 0.4 Å off the site, and 2 N atoms have moved 1.0 to 1.2 Å towards the defect's site.", "n-type limit: not settled, since the whole cell rearranged around one form of N on Ba (5−), which might pin first. The structures that did settle put it at 0.25 eV or more, counted from the conduction-band bottom into the gap. With the Fermi level at that value, the Ba vacancy (2−) costs nothing. This is in the same growth. The limit depends on how stable solid Ba₁₂N₇ really is, for which only a predicted structure was used.", "In that growth, with the Fermi level at the conduction-band bottom, the formation energies, in the order in which the acceptors would pin it, are −0.51 eV for the Ba vacancy (2−), 0.01 eV for interstitial N (−), 0.21 eV for interstitial N (3−), 0.40 eV for N on Ba (3−), 0.50 eV for N on Ba (2−, spin 1/2), 1.29 eV for N on Ba (5−), 1.73 eV for N on Ba (4−, spin 1/2), 0.88 eV for interstitial N (2−, spin 1/2), 2.49 eV for N on Ti (5−), 2.03 eV for the Ti vacancy (4−), 2.04 eV for N on Ti (4−, spin 1/2), 2.23 eV for N on Ti (3−), 2.70 eV for the Ti vacancy (3−, spin 1/2), 1.27 eV for N on Ba (−, spin 1), 2.05 eV for the N vacancy (−, spin 1), 6.03 eV for Ba on N (2−, spin 1/2), 3.08 eV for N on Ti (−), 9.80 eV for Ti on N (3−, spin 2), 9.40 eV for Ti on N (2−, spin 3/2), 6.10 eV for Ba on N (−, spin 1) and 8.80 eV for Ti on N (−, spin 2). Where a defect costs more at a greater charge, by these energies it never takes that charge with the Fermi level in the gap. For N on Ti (2−) there is only a rough estimate from PBEsol, by which it would pin the Fermi level later. Around the Ba vacancy (2−), one Ba atom nearby moves 1.8 Å, to lie between two empty sites, and then has 5 N at 2.79 to 3.03 Å and 2 Ti at 3.34 to 3.37 Å.", "Interstitial N (3+), interstitial N (2+), N on Ba (3+) and N on Ba (2+) are left out, since each doesn't hold that charge here, and takes electrons from the valence band or from distant atoms. The N vacancy (3−), the N vacancy (2−), N on Ti (7−) and Ba on N (3−) are left out, since each doesn't hold that charge here, and gives electrons to the conduction band or to distant atoms. Whether a defect holds a charge was tested only in PBEsol or r²SCAN, so a state that is left out might be held with the Fermi level between r²SCAN's band edge and HSE06's. The p-type limit lies beyond r²SCAN's own band edge, so such a state could pin the Fermi level sooner. One of the runs for Ti on N (+) gave no usable energy, so a cheaper form may have been missed. A hole or an electron in a wide orbital that is made of a band's own states is taken to move with that band's edge from r²SCAN to HSE06. The formation energies above include that change, which is 0.31 eV for Ba on N (+), 0.16 eV for Ti on N (2+, spin 3/2), 0.16 eV for the N vacancy (−, spin 1), 0.16 eV for Ba on N (−, spin 1), 0.16 eV for Ba on N (2−, spin 1/2) and 0.31 eV for Ti on N (3−, spin 2)."]}, "run_times": {"this_property": ["Our DFT code, r²SCAN single point (18 atoms, 24 k-points): 18 s on 4 vCPUs (Intel Xeon).", "Our DFT code, HSE06 single point with band energies (18 atoms, 48 k-points, bands at 1 k-point): 2.6 min on 32 vCPUs (Intel Xeon).", "Our DFT code, r²SCAN single point with band energies (18 atoms, 60 k-points, bands at 4 k-points): 10 s on 16 vCPUs (Intel Xeon).", "Our DFT code, r²SCAN DFPT Γ-point phonons, permittivity and Born charges with their ground state (18 atoms, 75 k-points, further k-points of its own for the field's response): 91 s on 16 vCPUs (AMD EPYC).", "pydefect, finite-size charge corrections, 245 runs: 2 to 5 s each on 4 vCPUs, summing to 14 min.", "Its runs, timed or not, include those on the perfect crystal, and any on an element, but not those behind its hull of competing phases."]}}